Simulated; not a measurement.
{"formula": "GdNiSb", "space_group": "F-43m", "property": "electronic permittivity and Born charges", "method": {"name": "HSE06 perturbation theory, with the ions held, on the structure from r²SCAN, in its magnetic order and averaged over that order's domains", "program": "dft", "known_error": "In our tests of HSE06 on 15 magnetic insulators, beside four in which it gave no value or didn't finish, the electronic permittivity was typically 6% from the measured one, and no crystal's mean error was much over 10%, except in two compounds of Eu, whose values were 20 and 51% too high."}, "notes": ["The indices and the reflectance, at normal incidence, hold well below the gap and above the vibrations, and the polarisability is by Clausius and Mossotti's relation.", "The structure's stability wasn't tested in HSE06.", "The values leave out spin–orbit coupling.", "The remaining notes are on the crystal's structure and ground state.", "r²SCAN can choose the wrong magnetic order, or give one to a crystal that really has none."], "caution": "Some of these results are doubtful; see the notes after them.", "values": {"electronic_permittivity": 15.6, "refractive_index": 3.95, "principal_refractive_indices": [3.946, 3.946, 3.946], "birefringence": 0.0, "reflectance_below_the_gap": 0.355, "electronic_polarisability_Å3_per_formula_unit": 12.8, "electronic_permittivity_tensor": [[15.6, 0, 0], [0, 15.6, 0], [0, 0, 15.6]], "born_charges_e": [{"site": "Gd", "mean": 2.34}, {"site": "Ni", "mean": -1.98}, {"site": "Sb", "mean": -0.36}]}, "structure": {"cell": {"a": 6.374}, "sites": [["Gd", "4a", 0, 0, 0], ["Ni", "4c", 0.25, 0.25, 0.25], ["Sb", "4b", 0.5, 0.5, 0.5]], "relaxed_in": "r²SCAN", "starting_structure": "a calculated one from the Materials Project"}, "ground_state": {"method": "r²SCAN", "program": "dft", "energy_above_hull_meV_per_atom": 0, "magnetic_order": "antiferromagnetic"}, "notes_on_the_results": {"notes": ["Where the gap without exact exchange is narrow or closed, as it is here, HSE06's electronic permittivity can be far off.", "The remaining notes are on the crystal's structure and ground state.", "Learned potentials relaxed some other structures of this formula and put them higher, and DFT didn't calculate them, so one may still be lower.", "Without spin–orbit coupling, a narrow gap in r²SCAN of a compound of Sb, Te, Hg or Tl can be too wide as well as too narrow."]}, "run_times": {"this_property": ["HSE06 single point (6 atoms, 64 k-points, spin-polarised): 26 s on 16 vCPUs (AMD EPYC).", "HSE06 DFPT permittivity and Born charges with their ground state (6 atoms, 64 k-points, 600-point non-uniform k-mesh for the field's response in a reduced basis, 3×3×3 k-mesh for the exact exchange in that response, spin-polarised): 34 min on 32 vCPUs (Intel Xeon).", "Together these used 18 vCPU-hours."]}}